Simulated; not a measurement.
{"formula": "BaSiO3", "space_group": "C2/c", "property": "effective masses", "method": {"name": "r²SCAN without spin–orbit coupling or phonons, as the bare bands' conductivity masses, averaged over each edge's carriers at 300 K", "program": "The DFT code and BoltzTraP2 26.3.1", "known_error": "We have no test on bands as narrow as its holes', whose masses depend strongly on the functional, and whose real carriers often hop as small polarons, while in our tests the electrons' masses of 12 semiconductors were 8% off HSE06's."}, "notes": ["A carrier's mass is the harmonic mean over directions.", "The distance to the next band is the least at one k-point, among the states within 0.1 eV of the edge.", "A density-of-states mass gives the effective density of states at 300 K, and can lie under the conductivity mass where a band isn't parabolic.", "Coordinates of k are in the reciprocal axes of the conventional cell.", "The remaining notes are on the crystal's structure and ground state.", "The gap in r²SCAN is typically 20 to 30% too narrow, by our tests."], "values": {"electron_mass_mₑ": 0.48, "electron_masses_by_direction_mₑ": {"at 2° from c": 0.51, "across that direction": 0.47}, "electron_density_of_states_mass_mₑ": 0.48, "effective_density_of_conduction_states_at_300_K_per_cm3": 8.3e+18, "conduction_bottom_at": "Γ", "distance_to_the_next_conduction_band_eV": 0.25, "hole_mass_mₑ": 25, "hole_masses_by_direction_mₑ": {"at 9° from [101]": 13, "along b": 44, "at 28° from a": 46}, "hole_density_of_states_mass_mₑ": 14, "effective_density_of_valence_states_at_300_K_per_cm3": 1.3e+21, "valence_top_at": "zone-boundary point k = (0, 1, 0)", "distance_to_the_next_valence_band_eV": 0.0}, "structure": {"cell": {"a": 7.499, "b": 13.004, "c": 21.064, "beta": 90.51}, "sites": [["Ba", "4a", 0, 0, 0], ["Ba", "4e", 0, 0.0074, 0.25], ["Ba", "4e", 0, 0.3308, 0.25], ["Ba", "4e", 0, 0.6567, 0.25], ["Ba", "8f", 0.0136, 0.3371, 0.5004], ["Si", "8f", 0.0734, 0.1682, 0.6267], ["Si", "8f", 0.2139, 0.2122, 0.1233], ["Si", "8f", 0.2143, 0.4511, 0.125], ["O", "8f", 0.0646, 0.0666, 0.874], ["O", "8f", 0.0646, 0.2697, 0.8749], ["O", "8f", 0.1304, 0.3319, 0.124], ["O", "8f", 0.1618, 0.1607, 0.1896], ["O", "8f", 0.1631, 0.1619, 0.0565], ["O", "8f", 0.1621, 0.4981, 0.6912], ["O", "8f", 0.1639, 0.4967, 0.5586], ["O", "8f", 0.1761, 0.1673, 0.5605], ["O", "8f", 0.175, 0.1689, 0.6936]], "relaxed_in": "r²SCAN", "starting_structure": "a calculated one from the Alexandria database"}, "ground_state": {"method": "r²SCAN", "program": "dft", "energy_above_hull_meV_per_atom": 0, "magnetic_order": "none"}, "run_times": {"this_property": ["r²SCAN single point with band energies, 7 runs (60 atoms, 9 k-points): from 9 s (bands at 1 k-point) to 2.7 min (bands at 320 k-points) on 16 vCPUs (AMD EPYC), summing to 9.6 min.", "BoltzTraP2, band interpolation and Boltzmann transport (60 atoms, 18 bands, 389 irreducible k-points): 7 s on 4 vCPUs (Intel Xeon).", "Together these used 2.6 vCPU-hours."]}}